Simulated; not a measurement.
{"formula": "TmRu2Ge2", "space_group": "I4/mmm", "property": "orbital make-up of the electronic states", "method": {"name": "r²SCAN, with Löwdin's projections of the states", "program": "our DFT code", "known_error": "In our tests on 61 crystals, our DFT code and VASP agreed within 0.05 eV on a centre and 1 point on a share nine times in ten, but another choice of orbitals often changes a share by 10 to 60% of itself, and typically moves a centre by 0.1 eV, or by 0.3 for an early metal's d and 0.7 for a metal's p."}, "notes": ["Our DFT code projects the states on free atoms' orbitals, made orthogonal by Löwdin's method, and our own script averages over energy, so counts and shares are approximate.", "A shell's centre is the mean energy of the middle 80% of its filled states, over all its element's atoms, and its marks are the means around their 10% and 90% points. Its count includes its share of the bonds, so a formally empty shell has one too.", "Energies are from the Fermi level, and states are counted down to −12 eV, or −17 for Tm 5d, Ge 4s and Ge 4p. A shell may have gaps between its marks, so its centre is a mean and needn't be a level. Weight in a distant band can pull a mark far out, and the centre too.", "Densities of states are of both spins, and are converged to about 5%, except beside narrow peaks and in dips. Those at the Fermi level are averaged over about 0.1 eV, so beside a steep edge they take in its tail.", "The rest of the states lies in shells that aren't named, such as most elements' outer s, or in no orbital, as between the atoms. Most metals' empty p shells aren't projected on, so their neighbours' counts and shares take in part of that weight.", "The d shell of Tm is wide enough to take in part of the neighbours' states, so its weight in the filled states and at the Fermi level can be too high.", "The remaining notes are on the crystal's structure and ground state.", "Tm is calculated as trivalent, with its 4f electrons held in the core, so their moment and levels are left out. Its PAW file is pslibrary's, regenerated with an added f projector that was set by agreement with VASP."], "values": {"filled_shells": {"Tm 5d": {"electrons_per_atom": 1.9, "centre_eV": -2.77, "lower_mark_eV": -8.0, "upper_mark_eV": -0.4}, "Ru 4d": {"electrons_per_atom": 7.5, "centre_eV": -2.27, "lower_mark_eV": -4.8, "upper_mark_eV": -0.7}, "Ge 4s": {"electrons_per_atom": 1.3, "centre_eV": -9.41, "lower_mark_eV": -10.8, "upper_mark_eV": -5.3}, "Ge 4p": {"electrons_per_atom": 2.8, "centre_eV": -3.66, "lower_mark_eV": -6.2, "upper_mark_eV": -1.3}}, "states_at_the_fermi_level_per_eV_per_atom": 0.43, "mean_states_per_eV_per_atom_in_ranges_from_the_fermi_level": {"−1.5 to 0 eV": 0.9, "−0.3 to 0 eV": 0.57, "0 to 0.3 eV": 0.38, "0 to 1.5 eV": 0.35}, "shares_at_the_fermi_level_percent": {"Ru 4d": 54, "Tm 5d": 22, "Ge 4p": 14, "Ge 4s": 3, "the rest": 7}, "states_at_the_fermi_level_per_eV_per_atom_of_its_element": {"Tm 5d": 0.47, "Ru 4d": 0.58, "Ge 4s": 0.031, "Ge 4p": 0.15}}, "structure": {"cell": {"a": 4.226, "c": 9.698}, "sites": [["Tm", "2a", 0, 0, 0], ["Ru", "4d", 0, 0.5, 0.25], ["Ge", "4e", 0, 0, 0.3701]], "relaxed_in": "r²SCAN", "starting_structure": "a calculated one from the Materials Project"}, "ground_state": {"method": "r²SCAN", "program": "our DFT code", "energy_above_hull_meV_per_atom": 0, "magnetic_order_without_4f_moments": "none"}, "notes_on_the_results": {"notes": ["Within 1.5 eV of the Fermi level the density of states, per eV and atom and averaged over about 0.1 eV, is highest (1.22) at −1.30 eV. It stays above half of that from −2.38 to −0.58 eV, which reaches beyond those 1.5 eV. Within 1.5 eV of the Fermi level it is lowest (0.29) at +0.85 eV."]}, "run_times": {"this_property": ["Our DFT code, r²SCAN single point with density of states (5 atoms, 9×9×9 k-mesh, 17×17×17 k-mesh for the density of states): 34 s on 4 vCPUs (AMD EPYC)."]}}